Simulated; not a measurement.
{"series": "GaN with n Ca on cation sites and n Zr on cation sites, in a cell of 48 formula units, stress-free", "what_changes": "the number n", "about": "These values are gathered from the members' own records, and the series may have further members that aren't given here. A pair of members is compared in the methods that have both. The methods disagree on it if two put it in opposite orders, each by more than any stated margin, and it's otherwise too close to tell if one is within that margin. Signs are counted likewise. A percentage is null where the mean size is within the margin. Agreement between methods doesn't show that they're right.", "quantities": [{"quantity": "the rock salt phase's energy over the wurtzite phase's, in meV per formula unit", "methods_and_checks": ["DFT, from structures that the learned potential PET-MAD proposed. Each semilocal functional has its own relaxations, and any other method is a single point on those of r²SCAN+rVV10. Rock salt's cations are always quasi-random. The nearest checks against measurements follow, for r²SCAN+rVV10. The dopant's share past which rock salt is lower than wurtzite, against where it first appears in films: 33% off on 4 values (mark 25%). This missed our marks. It's 49% against 35 to 40% in AlScN, 37% against 58% in ZnMgO, and 19% against 30% in AlCrN."], "members": [{"member": "n = 0 (Ga48N48)", "r²SCAN+rVV10": 891.3, "r²SCAN": 947.1, "PBEsol": 860.5, "LDA": 880.6, "HSE06": 955.1, "RPA@r²SCAN": 882.7}, {"member": "n = 2 (Ga44Ca2Zr2N48)", "r²SCAN+rVV10": 736.3, "r²SCAN": 791.6, "PBEsol": 701.8, "LDA": 713.7, "HSE06": 802.0}, {"member": "n = 4 (Ga40Ca4Zr4N48)", "r²SCAN+rVV10": 599.1, "r²SCAN": 639.2, "PBEsol": 562.1, "LDA": 570.4, "HSE06": 656.3}, {"member": "n = 6 (Ga36Ca6Zr6N48)", "note": "Its own record lists a doubt. In r²SCAN, the rock salt phase distorted past our own limit of 0.40 Å rms. In PBEsol, the rock salt phase distorted past our own limit of 0.40 Å rms. In LDA, the rock salt phase distorted past our own limit of 0.40 Å rms.", "r²SCAN+rVV10": 463.2, "HSE06": 515.9}, {"member": "n = 8 (Ga32Ca8Zr8N48)", "note": "Its own record lists a doubt. In r²SCAN, the rock salt phase distorted past our own limit of 0.40 Å rms.", "r²SCAN+rVV10": 367.3, "PBEsol": 342.4, "LDA": 342.0, "HSE06": 417.2}, {"member": "n = 12 (Ga24Ca12Zr12N48)", "r²SCAN+rVV10": 132.8, "r²SCAN": 173.7, "PBEsol": 121.5, "LDA": 103.6, "HSE06": 184.9}], "agreement": {"margin": 2.0, "all methods": {"on_each_member's_sign": {"agree": 6, "disagree": 0}, "on_each_pair's_order": {"agree": 15, "disagree": 0}}, "HSE06 against r²SCAN+rVV10": {"on_each_member's_sign": {"agree": 6, "disagree": 0}, "on_each_pair's_order": {"agree": 15, "disagree": 0}, "mean_difference": 56.9, "mean_absolute_difference_as_percent_of_the_mean_size": 10.7, "mean_absolute_difference_in_changes_between_members_as_percent_of_their_mean_size": 2.4}, "PBEsol against r²SCAN+rVV10": {"on_each_member's_sign": {"agree": 5, "disagree": 0}, "on_each_pair's_order": {"agree": 10, "disagree": 0}, "mean_difference": -27.7, "mean_absolute_difference_as_percent_of_the_mean_size": 5.1, "mean_absolute_difference_in_changes_between_members_as_percent_of_their_mean_size": 3.2}, "LDA against r²SCAN+rVV10": {"on_each_member's_sign": {"agree": 5, "disagree": 0}, "on_each_pair's_order": {"agree": 10, "disagree": 0}, "mean_difference": -23.3, "mean_absolute_difference_as_percent_of_the_mean_size": 4.3, "mean_absolute_difference_in_changes_between_members_as_percent_of_their_mean_size": 2.3}, "r²SCAN against r²SCAN+rVV10": {"on_each_member's_sign": {"agree": 4, "disagree": 0}, "on_each_pair's_order": {"agree": 6, "disagree": 0}, "mean_difference": 48.0, "mean_absolute_difference_as_percent_of_the_mean_size": 8.1, "mean_absolute_difference_in_changes_between_members_as_percent_of_their_mean_size": 2.5}}}, {"quantity": "the wurtzite phase's gap, in eV", "methods_and_checks": ["DFT, from structures that the learned potential PET-MAD proposed. Each semilocal functional has its own relaxations, and any other method is a single point on those of r²SCAN+rVV10. The gap counts a defect's level. The nearest checks against measurements follow. The HSE06 gap, against AlScN, AlBN, AlYN and ZnMgO films: 12% off on 13 values (mark 10%); the changes are 39% off; 7 of 8 go the right way. This missed our marks."], "members": [{"member": "n = 0 (Ga48N48)", "r²SCAN+rVV10": 2.37, "r²SCAN": 2.36, "PBEsol": 1.89, "LDA": 2.13, "HSE06": 3.26, "G₀W₀@r²SCAN": 3.6}, {"member": "n = 2 (Ga44Ca2Zr2N48)", "r²SCAN+rVV10": 2.25, "r²SCAN": 2.25, "PBEsol": 1.79, "LDA": 2.01, "HSE06": 3.17}, {"member": "n = 4 (Ga40Ca4Zr4N48)", "r²SCAN+rVV10": 2.07, "r²SCAN": 2.07, "PBEsol": 1.63, "LDA": 1.81, "HSE06": 2.95}, {"member": "n = 6 (Ga36Ca6Zr6N48)", "r²SCAN+rVV10": 1.59, "r²SCAN": 1.59, "PBEsol": 1.2, "LDA": 1.36, "HSE06": 2.4}, {"member": "n = 8 (Ga32Ca8Zr8N48)", "r²SCAN+rVV10": 1.7, "r²SCAN": 1.71, "PBEsol": 1.32, "LDA": 1.46, "HSE06": 2.49}, {"member": "n = 12 (Ga24Ca12Zr12N48)", "r²SCAN+rVV10": 1.79, "r²SCAN": 1.8, "PBEsol": 1.41, "LDA": 1.53, "HSE06": 2.54}], "agreement": {"margin": 0.03, "all methods": {"on_each_member's_sign": {"agree": 6, "disagree": 0}, "on_each_pair's_order": {"agree": 15, "disagree": 0}}, "r²SCAN against r²SCAN+rVV10": {"on_each_member's_sign": {"agree": 6, "disagree": 0}, "on_each_pair's_order": {"agree": 15, "disagree": 0}, "mean_difference": 0.00167, "mean_absolute_difference_as_percent_of_the_mean_size": 0.3, "mean_absolute_difference_in_changes_between_members_as_percent_of_their_mean_size": 2.2}, "PBEsol against r²SCAN+rVV10": {"on_each_member's_sign": {"agree": 6, "disagree": 0}, "on_each_pair's_order": {"agree": 15, "disagree": 0}, "mean_difference": -0.422, "mean_absolute_difference_as_percent_of_the_mean_size": 21.5, "mean_absolute_difference_in_changes_between_members_as_percent_of_their_mean_size": 13.6}, "LDA against r²SCAN+rVV10": {"on_each_member's_sign": {"agree": 6, "disagree": 0}, "on_each_pair's_order": {"agree": 15, "disagree": 0}, "mean_difference": -0.245, "mean_absolute_difference_as_percent_of_the_mean_size": 12.5, "mean_absolute_difference_in_changes_between_members_as_percent_of_their_mean_size": 3.6}, "HSE06 against r²SCAN+rVV10": {"on_each_member's_sign": {"agree": 6, "disagree": 0}, "on_each_pair's_order": {"agree": 15, "disagree": 0}, "mean_difference": 0.84, "mean_absolute_difference_as_percent_of_the_mean_size": 42.8, "mean_absolute_difference_in_changes_between_members_as_percent_of_their_mean_size": 20.9}}}, {"quantity": "the barrier to uniform reversal by the layered hexagonal structure, in meV per formula unit", "methods_and_checks": ["DFT, from structures that the learned potential PET-MAD proposed. Each semilocal functional has its own relaxations, and any other method is a single point on those of r²SCAN+rVV10. A barrier is its top over the starting state, so it leaves out the larger climb from any lower structure on the way. Barriers have no measured values. The nearest checks against measurements follow, for r²SCAN+rVV10. The steepest slope of a uniform reversal's energy against its polarisation, in stress-free cells, against alloy films' coercive fields: 4.0 times as large on 9 values (mark 50%). This missed our marks. In clamped AlScN it's 6 times. Films switch by nuclei and moving walls. That slope's relative changes, against those of coercive fields: the changes are 39% off; 12 of 14 go the right way. This met our marks."], "members": [{"member": "n = 0 (Ga48N48)", "r²SCAN+rVV10": 490.2, "r²SCAN": 495.4, "PBEsol": 468.1, "LDA": 487.0, "HSE06": 489.7, "RPA@r²SCAN": 488.3}, {"member": "n = 2 (Ga44Ca2Zr2N48)", "r²SCAN+rVV10": 410.1, "r²SCAN": 417.1, "PBEsol": 387.3, "LDA": 400.9, "HSE06": 413.0}, {"member": "n = 4 (Ga40Ca4Zr4N48)", "r²SCAN+rVV10": 340.0, "r²SCAN": 348.3, "PBEsol": 316.0, "LDA": 324.8, "HSE06": 345.5}, {"member": "n = 6 (Ga36Ca6Zr6N48)", "r²SCAN+rVV10": 277.0, "r²SCAN": 286.5, "PBEsol": 254.7, "LDA": 259.4, "HSE06": 283.9}, {"member": "n = 8 (Ga32Ca8Zr8N48)", "r²SCAN+rVV10": 235.6, "r²SCAN": 245.9, "PBEsol": 213.1, "LDA": 213.8, "HSE06": 244.5}, {"member": "n = 12 (Ga24Ca12Zr12N48)", "r²SCAN+rVV10": 126.1, "r²SCAN": 136.2, "PBEsol": 109.1, "LDA": 103.5, "HSE06": 136.0}], "agreement": {"margin": 2.0, "all methods": {"on_each_member's_sign": {"agree": 6, "disagree": 0}, "on_each_pair's_order": {"agree": 15, "disagree": 0}}, "r²SCAN against r²SCAN+rVV10": {"on_each_member's_sign": {"agree": 6, "disagree": 0}, "on_each_pair's_order": {"agree": 15, "disagree": 0}, "mean_difference": 8.4, "mean_absolute_difference_as_percent_of_the_mean_size": 2.7, "mean_absolute_difference_in_changes_between_members_as_percent_of_their_mean_size": 1.5}, "PBEsol against r²SCAN+rVV10": {"on_each_member's_sign": {"agree": 6, "disagree": 0}, "on_each_pair's_order": {"agree": 15, "disagree": 0}, "mean_difference": -21.8, "mean_absolute_difference_as_percent_of_the_mean_size": 7.0, "mean_absolute_difference_in_changes_between_members_as_percent_of_their_mean_size": 1.5}, "LDA against r²SCAN+rVV10": {"on_each_member's_sign": {"agree": 6, "disagree": 0}, "on_each_pair's_order": {"agree": 15, "disagree": 0}, "mean_difference": -14.9, "mean_absolute_difference_as_percent_of_the_mean_size": 4.8, "mean_absolute_difference_in_changes_between_members_as_percent_of_their_mean_size": 5.7}, "HSE06 against r²SCAN+rVV10": {"on_each_member's_sign": {"agree": 6, "disagree": 0}, "on_each_pair's_order": {"agree": 15, "disagree": 0}, "mean_difference": 5.6, "mean_absolute_difference_as_percent_of_the_mean_size": 1.8, "mean_absolute_difference_in_changes_between_members_as_percent_of_their_mean_size": 3.0}}}, {"quantity": "the barrier on the lowest free path found, in meV per formula unit", "methods_and_checks": ["DFT, from structures that the learned potential PET-MAD proposed. Each semilocal functional has its own relaxations, and any other method is a single point on those of r²SCAN+rVV10. A barrier is its top over the starting state, so it leaves out the larger climb from any lower structure on the way. On a free path the rows of atoms needn't reverse in step, so its barrier depends on the cell's size. The main method is r²SCAN+rVV10. The other methods have only the saddle that is highest in the main one. Barriers have no measured values. The nearest checks against measurements follow, for r²SCAN+rVV10. The steepest slope of a uniform reversal's energy against its polarisation, in stress-free cells, against alloy films' coercive fields: 4.0 times as large on 9 values (mark 50%). This missed our marks. In clamped AlScN it's 6 times. Films switch by nuclei and moving walls. That slope's relative changes, against those of coercive fields: the changes are 39% off; 12 of 14 go the right way. This met our marks."], "members": [{"member": "n = 0 (Ga48N48)", "r²SCAN+rVV10": 126.2, "r²SCAN": 120.0, "PBEsol": 118.5, "LDA": 126.6, "HSE06": 116.4}, {"member": "n = 2 (Ga44Ca2Zr2N48)", "r²SCAN+rVV10": 107.2, "r²SCAN": 101.4, "PBEsol": 100.9, "LDA": 107.7, "HSE06": 98.5}, {"member": "n = 4 (Ga40Ca4Zr4N48)", "r²SCAN+rVV10": 92.3, "r²SCAN": 87.5, "PBEsol": 85.6, "LDA": 91.3, "HSE06": 84.2}, {"member": "n = 6 (Ga36Ca6Zr6N48)", "r²SCAN+rVV10": 75.5, "r²SCAN": 71.9, "PBEsol": 69.2, "LDA": 73.9, "HSE06": 69.7}, {"member": "n = 8 (Ga32Ca8Zr8N48)", "r²SCAN+rVV10": 65.5, "r²SCAN": 61.0, "PBEsol": 62.9, "LDA": 67.6, "HSE06": 58.9}, {"member": "n = 12 (Ga24Ca12Zr12N48)", "r²SCAN+rVV10": 40.1, "r²SCAN": 40.8, "PBEsol": 37.2, "LDA": 36.2, "HSE06": 40.0}], "agreement": {"margin": 2.0, "all methods": {"on_each_member's_sign": {"agree": 6, "disagree": 0}, "on_each_pair's_order": {"agree": 15, "disagree": 0}}, "r²SCAN against r²SCAN+rVV10": {"on_each_member's_sign": {"agree": 6, "disagree": 0}, "on_each_pair's_order": {"agree": 15, "disagree": 0}, "mean_difference": -4.03, "mean_absolute_difference_as_percent_of_the_mean_size": 5.1, "mean_absolute_difference_in_changes_between_members_as_percent_of_their_mean_size": 7.2}, "PBEsol against r²SCAN+rVV10": {"on_each_member's_sign": {"agree": 6, "disagree": 0}, "on_each_pair's_order": {"agree": 15, "disagree": 0}, "mean_difference": -5.42, "mean_absolute_difference_as_percent_of_the_mean_size": 6.4, "mean_absolute_difference_in_changes_between_members_as_percent_of_their_mean_size": 6.4}, "LDA against r²SCAN+rVV10": {"on_each_member's_sign": {"agree": 6, "disagree": 0}, "on_each_pair's_order": {"agree": 15, "disagree": 0}, "mean_difference": -0.583, "mean_absolute_difference_as_percent_of_the_mean_size": 1.9, "mean_absolute_difference_in_changes_between_members_as_percent_of_their_mean_size": 6.6}, "HSE06 against r²SCAN+rVV10": {"on_each_member's_sign": {"agree": 6, "disagree": 0}, "on_each_pair's_order": {"agree": 15, "disagree": 0}, "mean_difference": -6.52, "mean_absolute_difference_as_percent_of_the_mean_size": 7.7, "mean_absolute_difference_in_changes_between_members_as_percent_of_their_mean_size": 10.3}}}, {"quantity": "the polarisation that reverses by the layered hexagonal structure, in μC/cm²", "methods_and_checks": ["DFT, from structures that the learned potential PET-MAD proposed. Each semilocal functional has its own relaxations, and any other method is a single point on those of r²SCAN+rVV10. The nearest checks against measurements follow, for r²SCAN+rVV10. The polarisation, against the remanent one of AlScN, AlBN, AlYN, AlGdN, GaScN and ZnMgO films: 7% off on 15 values (mark 10%); the changes are 37% off; 6 of 6 go the right way. This met our marks."], "members": [{"member": "n = 0 (Ga48N48)", "r²SCAN+rVV10": 134.2, "r²SCAN": 133.5, "PBEsol": 133.7, "LDA": 136.6}, {"member": "n = 2 (Ga44Ca2Zr2N48)", "r²SCAN+rVV10": 129.1, "r²SCAN": 128.5, "PBEsol": 128.8, "LDA": 131.4}, {"member": "n = 4 (Ga40Ca4Zr4N48)", "r²SCAN+rVV10": 123.0, "r²SCAN": 122.6, "PBEsol": 122.9, "LDA": 125.1}, {"member": "n = 6 (Ga36Ca6Zr6N48)", "r²SCAN+rVV10": 117.6, "r²SCAN": 117.4, "PBEsol": 117.7, "LDA": 119.6}, {"member": "n = 8 (Ga32Ca8Zr8N48)", "r²SCAN+rVV10": 113.0, "r²SCAN": 112.9, "PBEsol": 113.2, "LDA": 114.7}, {"member": "n = 12 (Ga24Ca12Zr12N48)", "r²SCAN+rVV10": 95.3, "r²SCAN": 96.5, "PBEsol": 96.1, "LDA": 95.3}], "agreement": {"margin": 0.3, "all methods": {"on_each_member's_sign": {"agree": 6, "disagree": 0}, "on_each_pair's_order": {"agree": 15, "disagree": 0}}, "r²SCAN against r²SCAN+rVV10": {"on_each_member's_sign": {"agree": 6, "disagree": 0}, "on_each_pair's_order": {"agree": 15, "disagree": 0}, "mean_difference": -0.133, "mean_absolute_difference_as_percent_of_the_mean_size": 0.4, "mean_absolute_difference_in_changes_between_members_as_percent_of_their_mean_size": 4.5}, "PBEsol against r²SCAN+rVV10": {"on_each_member's_sign": {"agree": 6, "disagree": 0}, "on_each_pair's_order": {"agree": 15, "disagree": 0}, "mean_difference": 0.0333, "mean_absolute_difference_as_percent_of_the_mean_size": 0.3, "mean_absolute_difference_in_changes_between_members_as_percent_of_their_mean_size": 3.3}, "LDA against r²SCAN+rVV10": {"on_each_member's_sign": {"agree": 6, "disagree": 0}, "on_each_pair's_order": {"agree": 15, "disagree": 0}, "mean_difference": 1.75, "mean_absolute_difference_as_percent_of_the_mean_size": 1.5, "mean_absolute_difference_in_changes_between_members_as_percent_of_their_mean_size": 5.6}}}]}